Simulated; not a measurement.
{"formula": "HfCuSi2", "space_group": "P4/nmm", "property": "electric field gradients and quadrupole couplings", "method": {"name": "r²SCAN", "program": "dft", "known_error": "In our tests on 74 crystals, 83 quadrupole couplings of various elements lay typically 10% from the measured ones, and within 25% four times in five, though small ones can be far off."}, "notes": ["The gradients are for atoms at rest. Vzz is the tensor's principal value of largest size. A coupling is the size of eQVzz/h, for the isotope's tabulated quadrupole moment Q (Stone, IAEA, INDC(NDS)-0833, 2021). A site's number counts its element's sites in the structure's order.", "Spin–orbit coupling is left out, which can move the gradients at and beside Hf. In our tests it moved some heavy elements' by next to nothing, and Bi's in Bi₂Se₃ by over half."], "caution": "Some of these results are doubtful; see the notes after them.", "values": {"sites": {"Hf": {"Vzz_1e21_V_per_m2": -0.17, "asymmetry": 0.0, "isotope": "177Hf", "quadrupole_coupling_size_MHz": 13.9, "highest_NQR_line_MHz": 2.98}, "Cu": {"Vzz_1e21_V_per_m2": 0.92, "asymmetry": 0.0, "Vzz_axis": "along c", "isotope": "63Cu", "quadrupole_coupling_size_MHz": 4.91, "highest_NQR_line_MHz": 2.45}, "Si1": {"Vzz_1e21_V_per_m2": -4.56, "asymmetry": 0.0}, "Si2": {"Vzz_1e21_V_per_m2": 3.54, "asymmetry": 0.0}}}, "structure": {"origin_choice": 2, "cell": {"a": 3.661, "c": 8.992}, "sites": [["Hf", "2c", 0.25, 0.25, 0.2662], ["Cu", "2a", 0.75, 0.25, 0], ["Si", "2b", 0.75, 0.25, 0.5], ["Si", "2c", 0.25, 0.25, 0.8299]], "relaxed_in": "r²SCAN", "starting_structure": "a calculated one from the Materials Project"}, "ground_state": {"method": "r²SCAN", "program": "dft", "energy_above_hull_meV_per_atom": 8, "magnetic_order": "none"}, "notes_on_the_results": {"notes": ["By Löwdin's projections, Cu's d orbitals hold 9.68 electrons, and dxy + dx²−y² − (dxz + dyz)/2 − dz² is +0.03, with z along the axis of Vzz. These counts move charge from anions to cations, so they compare only between sites with like neighbours, and to about 0.03 electron. A positive imbalance makes Vzz more positive, but uneven p orbitals, which aren't counted, often outweigh it.", "At Hf, Si1 and Si2, a coarser mesh of k-points may change the gradient by up to a quarter, or by 0.04 × 10²¹ V/m² where it is small."]}, "run_times": {"this_property": ["r²SCAN single point with electric field gradients (8 atoms, 3,388 k-points): 8 s on 16 vCPUs (AMD EPYC).", "r²SCAN single point with electric field gradients (8 atoms, 1,440 k-points): 32 s on 4 vCPUs (AMD EPYC).", "r²SCAN single point (8 atoms, 726 k-points): 30 s on 4 vCPUs (AMD EPYC).", "Together these used 6.3 vCPU-minutes."]}}